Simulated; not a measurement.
{"formula": "Ca2AuGe3", "space_group": "Fddd", "property": "orbital make-up of the electronic states", "method": {"name": "r²SCAN, with Löwdin's projections of the states", "program": "our DFT code", "known_error": "In our tests on 61 crystals, our DFT code and VASP agreed within 0.05 eV on a centre and 1 point on a share nine times in ten, but another choice of orbitals often changes a share by 10 to 60% of itself, and typically moves a centre by 0.1 eV, or by 0.3 for an early metal's d and 0.7 for a metal's p."}, "notes": ["Our DFT code projects the states on free atoms' orbitals, made orthogonal by Löwdin's method, and our own script averages over energy, so counts and shares are approximate.", "A shell's centre is the mean energy of the middle 80% of its filled states, over all its element's atoms, and its marks are the means around their 10% and 90% points. Its count includes its share of the bonds, so a formally empty shell has one too.", "Energies are from the Fermi level, and states are counted down to −12 eV, or −17 for Ge 4s and Ge 4p. A shell may have gaps between its marks, so its centre is a mean and needn't be a level. Weight in a distant band can pull a mark far out, and the centre too.", "Densities of states are of both spins, and are converged to about 5%, except beside narrow peaks and in dips. Those at the Fermi level are averaged over about 0.1 eV, so beside a steep edge they take in its tail.", "The rest of the states lies in shells that aren't named, such as most elements' outer s, or in no orbital, as between the atoms. Most metals' empty p shells aren't projected on, so their neighbours' counts and shares take in part of that weight.", "The empty d shell of Ca is projected on for the shares, and not for the counts.", "The d shell of Ca is wide enough to take in part of the neighbours' states, so its weight at the Fermi level can be too high.", "These states are calculated without spin–orbit coupling, which would split Au 5d."], "structure": {"origin_choice": 2, "cell": {"a": 8.483, "b": 14.685, "c": 17.429}, "sites": [["Ca", "16g", 0.125, 0.125, -0.0007], ["Ca", "16g", 0.125, 0.125, 0.5008], ["Au", "16f", 0.125, 0.2917, 0.125], ["Ge", "16f", 0.125, 0.4599, 0.125], ["Ge", "32h", 0.1228, 0.2923, 0.8692]], "relaxed_in": "r²SCAN", "starting_structure": "a calculated one from the Alexandria database"}, "values": {"filled_shells": {"Au 5d": {"electrons_per_atom": 9.7, "centre_eV": -5.54, "lower_mark_eV": -6.7, "upper_mark_eV": -4.2}, "Ge 4s": {"electrons_per_atom": 1.4, "centre_eV": -9.28, "lower_mark_eV": -11.7, "upper_mark_eV": -3.7}, "Ge 4p": {"electrons_per_atom": 3.4, "centre_eV": -3.31, "lower_mark_eV": -7.7, "upper_mark_eV": -0.9}}, "states_at_the_fermi_level_per_eV_per_atom": 0.15, "mean_states_per_eV_per_atom_in_ranges_from_the_fermi_level": {"−1.5 to 0 eV": 0.3, "−0.3 to 0 eV": 0.19, "0 to 0.3 eV": 0.16, "0 to 1.5 eV": 0.36}, "shares_at_the_fermi_level_percent": {"Ge 4p": 45, "Ca 3d": 38, "Au 5d": 3, "Ge 4s": 1, "the rest": 12}, "states_at_the_fermi_level_per_eV_per_atom_of_its_element": {"Ca 3d": 0.17, "Au 5d": 0.029, "Ge 4s": 0.004, "Ge 4p": 0.14}}, "ground_state": {"method": "r²SCAN", "program": "our DFT code", "energy_above_hull_meV_per_atom": 4, "magnetic_order": "none"}, "notes_on_the_results": {"notes": ["Within 1.5 eV of the Fermi level the density of states, per eV and atom and averaged over about 0.1 eV, is highest (0.54) at +1.40 eV. Within 1.5 eV of the Fermi level it is lowest (0.14) at +0.10 eV."]}, "run_times": {"this_property": ["Our DFT code, r²SCAN single point with density of states, 2 runs (24 atoms, 6×6×6 k-mesh, 10×10×10 k-mesh for the density of states): 3.8 to 4.5 min each on 16 vCPUs (Intel Xeon).", "Of these, the runs added for the analysis of the shells (methods run: r²SCAN) used 71 vCPU-minutes.", "Of these, the runs added for the analysis of the Fermi level (methods run: r²SCAN) used 60 vCPU-minutes.", "A calculation may also rest on runs that weren't added for it."]}}